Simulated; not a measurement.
{"formula": "MnPtCuGa", "space_group": "F-43m", "property": "magnetocrystalline anisotropy and orbital moments", "method": {"name": "r²SCAN with spin–orbit coupling, by second variation with a local stand-in for r²SCAN's exchange–correlation kernel in the spins' response", "program": "dft", "known_error": "We haven't tested its orbital moments against measurements."}, "notes": ["Orbital moments are means over a site's atoms, within atomic spheres, in second variation, and positive where parallel to the atom's spin.", "The finest k-mesh has 729 points, with 44 empty bands and a smearing of 0.1 eV.", "The remaining notes are on the crystal's structure and ground state.", "r²SCAN can give a metal moments that are too large, or that the real one lacks, and can choose the wrong order."], "values": {"anisotropy_constant_MJ_per_m3": null, "spin_magnetisation_T": 0.82, "orbital_moments_μB": {"spins along a": {"Mn": 0.018, "Pt": 0.023}}}, "structure": {"cell": {"a": 6.042}, "sites": [["Mn", "4a", 0, 0, 0], ["Pt", "4b", 0.5, 0.5, 0.5], ["Cu", "4c", 0.25, 0.25, 0.25], ["Ga", "4d", 0.75, 0.75, 0.75]], "relaxed_in": "r²SCAN", "starting_structure": "a calculated one from the Open Quantum Materials Database"}, "ground_state": {"method": "r²SCAN", "program": "dft", "energy_above_hull_meV_per_atom": 86, "magnetic_order": "ferromagnetic"}, "notes_on_the_results": {"notes": ["Spin–orbit coupling is added to the collinear state by second variation. In r²SCAN the spin moments within atomic spheres are Mn 3.84, Pt 0.08, Ga −0.07 μB.", "The crystal and its order are cubic, so to second order in the coupling no direction is favoured. The fourth-order constant that is left isn't calculated. In a metal it is usually some hundredths of a MJ/m³, but can be much more where an atom has a large orbital moment."]}, "run_times": {"this_property": ["r²SCAN single point with force-theorem magnetic anisotropy (4 atoms, 9×9×9 k-mesh, spin-polarised): 54 s on 4 vCPUs (Intel Xeon)."]}}